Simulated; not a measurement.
{"step": "cyclo[CH2CH2CH2CH2CH2]* → cyclo[CH2CH2CH2CH2CH]* + H*", "face": "HfSi(210)", "about": "Part of a network of reactions for the thermal atomic layer deposition of HfSi on itself. The slab was cut from the crystal at rev-vdW-DF2's lattice (a = 6.878, b = 3.778, c = 5.234 Å), and is 6.0 Å thick, with its lowest 42% of atoms held and Si outermost. In rev-vdW-DF2 it had the lowest surface energy of 39 endings of 9 low-index faces that aren't polar, each in its smallest cell, at chemical potentials midway between those of the film's equilibria with its two neighbouring solids. In rev-vdW-DF2's tests of this slab with Cl, CO and an adatom, a finer k-mesh than the energies' moved an energy of adsorption by up to 0.004 eV (0.2%), a wider cell (where the site was the same) by 0.009 eV (0.5%), and more held layers by 0.07 eV (4.1%), where the percentages are of those energies' mean size.", "method": "Plane-wave PAW DFT in our DFT code. rev-vdW-DF2 made the structures and vibrations, from starts that learned potentials proposed, and r²SCAN+rVV10, optB88-vdW and RPBE are single points on those structures. optB88-vdW is close kin to rev-vdW-DF2, so their agreement shows little, and RPBE has no dispersion, so it binds large fragments too weakly. A star marks what is adsorbed. Each fragment is alone in its cell on a clean face, where a film that grows is crowded and rough. Energies are electronic, with no zero-point energy unless they say so. The slab is Hf24Si24, with its lowest 20 atoms held, in a cell of 1.07 nm² by 25 Å, with a dipole correction. Its k-mesh is 2×2 shifted for structures and 3×3 for energies, which are extrapolated from a Gaussian smearing of 0.2 eV. Each energy had a search for lower electronic states. rev-vdW-DF2's also tested for a magnet, and the other methods have spin only where it found one. Wavenumbers are with the slab held still, so by the reduced mass the stretch of a bond to one of its atoms is too low, by up to about half where that atom is much the lighter. Reactants and products are each at their lowest found, and apart, from runs that aren't among those timed here. Free molecules and solids were relaxed in rev-vdW-DF2 too, in cells and meshes of their own, and each method has one cutoff for them and the slab. Atoms count as bonded within 1.22 times the sum of their covalent radii plus 0.1 Å, and hollows of different stacking aren't told apart.", "search": "The learned potential PET-MAD began 18 scans and 40 guesses with the bonds half made, and refined the lowest, which it also tried at 24 other places. Another learned potential climbed from 32 copies of the lowest tops. DFT tried 4 of the lowest paths, and a lower one may exist. Moves between sites and conformers are taken to be faster than the step. One calculator jumped between all these structures, which is the likely cause of any warning on its trajectory's energy.", "known_errors": ["Against 15 barriers of small molecules on Ru, Rh, Ir and NiAl, derived from measurements (three are those of functionals that match molecular beams, one of them RPBE), the mean absolute error was 0.41 eV (46% of the mean size) in rev-vdW-DF2, 0.50 (55%) in r²SCAN+rVV10, 0.35 (39%) in optB88-vdW and 0.16 (18%) in RPBE. On average rev-vdW-DF2 put the 7 from the gas 0.56 eV (77%) too low, the 5 splittings on the surface 0.29 eV (31%) too low and the 3 recombinations 0.28 eV (22%) too high. In rev-vdW-DF2, 29 differences between them of over 0.2 eV (0.87 on average) were 58% off, and 86% had the right sign. So rev-vdW-DF2 missed our pass mark (0.2 eV and 25%, with differences under 50% off and 85% right in sign). RPBE met it. Trends between faces are barely tested. No measured case had a halogen, a precursor or a large ligand, or was on Mo or a silicide.", "A random 162 steps were searched again on PET-MAD alone, about three times as hard and from another seed. In rev-vdW-DF2 its top was over 0.1 eV lower (about 14% of a typical barrier) in 24, and that much higher in 11. Only 10 of the lower ones were converged saddles that lead to the products, and those were at most 0.5 eV lower.", "As a test of the program alone, VASP made r²SCAN+rVV10 single points on the same structures for 1099 steps of smaller fragments without spin. Its barriers differed from our DFT code's by a mean 0.004 eV (0.6% of their mean size), and by at most 0.03."], "outcome": "The top is a saddle that was converged on DFT's forces, with a negative curvature along its mode. DFT relaxations from its two sides gave the structures before and after it. Those could stop at 0.05 eV/Å, so either may be a shelf and no true minimum.", "top_above_the_reactants_eV": {"rev-vdW-DF2": 0.94, "r²SCAN+rVV10": 1.02, "optB88-vdW": 1.01, "RPBE": 1.39, "range": "0.45 eV, 41% of their mean size (0.08 eV without RPBE)"}, "top_above_the_free_molecule_eV": {"rev-vdW-DF2": 0.35, "r²SCAN+rVV10": 0.35, "optB88-vdW": 0.36, "RPBE": 1.46, "range": "1.11 eV, 176% of their mean size (0.01 eV without RPBE)", "signs": "agree"}, "reaction_energy_eV": {"rev-vdW-DF2": 0.49, "r²SCAN+rVV10": 0.51, "optB88-vdW": 0.57, "RPBE": 0.99, "range": "0.50 eV, 78% of their mean size (0.08 eV without RPBE)", "signs": "agree"}, "rates": {"about": "By transition-state theory, at kT/h over the highest in free energy of the top and the two sides, with no tunnelling, diffusion or count of equivalent paths. Where two fragments meet, a constant is per site, and is to be multiplied by both coverages. The adsorbate's atoms vibrate harmonically on a rigid slab, with imaginary modes and those under 50 cm⁻¹ raised to that, which understates the entropy of what is loosely bound.", "°C": [200, 300, 400], "forward": {"rev-vdW-DF2_zero_point_change_to_the_top_eV": -0.2, "rev-vdW-DF2_prefactor_over_the_top_at_300_°C_per_s": "6.3e+11", "log10_rate_constant_per_s": {"rev-vdW-DF2": [3.8, 5.3, 6.3], "r²SCAN+rVV10": [3.0, 4.6, 5.7], "optB88-vdW": [3.1, 4.7, 5.8], "RPBE": [-0.9, 1.3, 2.9], "range": [4.7, 4.0, 3.4], "range_without_RPBE": [0.8, 0.7, 0.6]}}, "backward": {"rev-vdW-DF2_zero_point_change_to_the_top_eV": -0.04, "rev-vdW-DF2_prefactor_over_the_top_at_300_°C_per_s": "7.2e+12", "log10_rate_constant_per_s": {"rev-vdW-DF2": [8.4, 9.2, 9.8], "r²SCAN+rVV10": [7.8, 8.7, 9.4], "optB88-vdW": [8.6, 9.4, 10.0], "RPBE": [9.1, 9.8, 10.3], "range": [1.3, 1.1, 0.9], "range_without_RPBE": [0.8, 0.7, 0.6]}}, "from_the_gas": {"about": "Of an ideal gas that is trapped at every collision, and then either leaves or takes this step, on 15 sites a nm².", "collisions_per_site_and_s_at_10_Pa": [9600.0, 8800.0, 8100.0], "log10_chance_per_collision": {"rev-vdW-DF2": [-6.8, -6.3, -5.9], "r²SCAN+rVV10": [-6.9, -6.4, -6.0], "optB88-vdW": [-7.0, -6.5, -6.1], "RPBE": [-18.7, -16.1, -14.3], "range": [11.9, 9.8, 8.4], "range_without_RPBE": [0.2, 0.2, 0.2]}}}, "in_rev-vdW-DF2": {"apart": {"cyclo[CH2CH2CH2CH2CH2]*": "C to 1 Hf; H to 1 Hf (×2)", "cyclo[CH2CH2CH2CH2CH]*": "C to 1 Hf and 1 Si; H to 1 Hf (×2); C to 1 Hf", "H*": "H to 2 Hf"}, "along_the_path": {"before": {"eV_against_the_top_on_the_structures_mesh": -0.86, "parting_C1–H2_Å": 1.12, "bonded": "H to 1 Hf"}, "top": {"eV_against_the_top_on_the_structures_mesh": 0.0, "parting_C1–H2_Å": 1.7, "bonded": "C to 1 Hf (×2); H to 2 Hf; H to 1 Hf"}, "after": {"eV_against_the_top_on_the_structures_mesh": -0.37, "parting_C1–H2_Å": 2.5, "bonded": "C to 2 Hf; H to 2 Hf; C to 1 Hf (×2); H to 1 Hf (×2)"}}, "at_the_top": {"bonds_to_the_slab_Å": {"C1–Hf(s)": [2.46], "H2–Hf(s)": [1.94, 2.27], "C4–Hf(s)": [2.65], "H5–Hf(s)": [2.11]}, "own_bonds_Å": {"C1–C4": 1.52, "C4–H5": 1.16, "C4–C7": 1.55, "C7–C10": 1.54, "C1–C13": 1.53, "C10–C13": 1.53}, "bader_charge_e": -0.61, "bader_charges_e": {"C1": -0.24, "C4": -0.05, "C7": 0.04, "C10": 0.04, "C13": 0.04}, "work_function_eV": {"clean": 4.4, "with_it": 3.87}, "d_band_centre_of_the_bonded_atoms_when_clean_eV": 1.42, "largest_move_of_a_slab_atom_Å": 0.28, "wavenumbers_cm-1": "857i 46 70 94 141 196 227 283 376 546 636 680 768 827 864 873 888 911 998 1016 1041 1050 1135 1151 1172 1209 1249 1253 1272 1292 1300 1417 1420 1435 1474 1509 2309 2890 2903 2933 2940 2969 2984 2994 3013", "structure_Å": "C1 0.00 0.00 2.08; H2 -0.30 -0.75 0.58; H3 -1.02 -0.33 2.32; C4 0.24 1.46 2.42; H5 0.44 2.18 1.54; H6 -0.64 1.94 2.89; C7 1.51 1.50 3.30; H8 1.20 1.54 4.35; H9 2.14 2.38 3.09; C10 2.23 0.16 3.02; H11 2.89 -0.14 3.85; H12 2.86 0.26 2.12; C13 1.09 -0.82 2.77; H14 0.69 -1.20 3.73; H15 1.40 -1.71 2.19; Hf(s) 0.21 0.97 -0.17; Hf(s) -1.87 -1.50 -0.87"}}, "notes": ["No barrier was sought between the gas and its adsorbed state."], "run_times": ["a search for a fragment's poses with the learned potential PET-MAD (63 atoms): 463 s on 16 vCPUs (Intel Xeon).", "a search for a step's saddles with the learned potential PET-MAD (63 atoms): 354 s on 16 vCPUs (AMD EPYC).", "rev-vdW-DF2 search for a saddle and its ends in our DFT code, with the learned potential PET-MAD choosing the steps, 2 runs (63 atoms): 370 to 738 s each on 16 vCPUs (AMD EPYC).", "rev-vdW-DF2 relaxation of a slab in our DFT code (48 atoms): 69 s on 16 vCPUs (Intel Xeon).", "rev-vdW-DF2 single point on a slab in our DFT code, with a search for lower electronic states, 3 runs (48 to 63 atoms): 46 to 370 s each on 16 vCPUs (AMD EPYC, Intel Xeon).", "r²SCAN+rVV10 single point on a slab in our DFT code, with a search for lower electronic states, 2 runs (48 to 63 atoms): 94 to 305 s each on 16 vCPUs (AMD EPYC, Intel Xeon).", "optB88-vdW single point on a slab in our DFT code, with a search for lower electronic states, 2 runs (48 to 63 atoms): 55 to 57 s each on 16 vCPUs (AMD EPYC, Intel Xeon).", "RPBE single point on a slab in our DFT code, with a search for lower electronic states, 2 runs (48 to 63 atoms): 33 to 63 s each on 16 vCPUs (AMD EPYC, Intel Xeon).", "searches for saddles and their ends with a learned potential, and not DFT (63 atoms): 24 s on one shared H100.", "rev-vdW-DF2 force constants of an adsorbate by finite differences in our DFT code, 3 runs (63 atoms): 373 to 737 s each on 16 vCPUs (AMD EPYC, Intel Xeon)."]}